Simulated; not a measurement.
{"formula": "Au3In2Si", "space_group": "Cmcm", "property": "orbital make-up of the electronic states", "method": {"name": "r²SCAN, with Löwdin's projections of the states", "program": "our DFT code", "known_error": "In our tests on 61 crystals, our DFT code and VASP agreed within 0.05 eV on a centre and 1 point on a share nine times in ten, but another choice of orbitals often changes a share by 10 to 60% of itself, and typically moves a centre by 0.1 eV, or by 0.3 for an early metal's d and 0.7 for a metal's p."}, "notes": ["Our DFT code projects the states on free atoms' orbitals, made orthogonal by Löwdin's method, and our own script averages over energy, so counts and shares are approximate.", "A shell's centre is the mean energy of the middle 80% of its filled states, over all its element's atoms, and its marks are the means around their 10% and 90% points. Its count includes its share of the bonds, so a formally empty shell has one too.", "Energies are from the Fermi level, and states are counted down to −12 eV, or −17 for In 5s, In 5p and Si 3p. A shell may have gaps between its marks, so its centre is a mean and needn't be a level. Weight in a distant band can pull a mark far out, and the centre too.", "Densities of states are of both spins, and are converged to about 5%, except beside narrow peaks and in dips. Those at the Fermi level are averaged over about 0.1 eV, so beside a steep edge they take in its tail.", "The rest of the states lies in shells that aren't named, such as most elements' outer s, or in no orbital, as between the atoms. Most metals' empty p shells aren't projected on, so their neighbours' counts and shares take in part of that weight.", "These states are calculated without spin–orbit coupling, which would split Au 5d and In 5p."], "values": {"filled_shells": {"Au 5d": {"electrons_per_atom": 9.6, "centre_eV": -5.37, "lower_mark_eV": -6.9, "upper_mark_eV": -3.9}, "In 5s": {"electrons_per_atom": 1.4, "centre_eV": -5.47, "lower_mark_eV": -8.5, "upper_mark_eV": -1.1}, "In 5p": {"electrons_per_atom": 2.0, "centre_eV": -3.8, "lower_mark_eV": -8.0, "upper_mark_eV": -0.6}, "Si 3p": {"electrons_per_atom": 2.9, "centre_eV": -3.94, "lower_mark_eV": -7.4, "upper_mark_eV": -0.6}}, "states_at_the_fermi_level_per_eV_per_atom": 0.26, "mean_states_per_eV_per_atom_in_ranges_from_the_fermi_level": {"−1.5 to 0 eV": 0.38, "−0.3 to 0 eV": 0.29, "0 to 0.3 eV": 0.26, "0 to 1.5 eV": 0.34}, "shares_at_the_fermi_level_percent": {"In 5p": 37, "Si 3p": 20, "In 5s": 15, "Au 5d": 13, "the rest": 15}, "states_at_the_fermi_level_per_eV_per_atom_of_its_element": {"Au 5d": 0.069, "In 5s": 0.11, "In 5p": 0.28, "Si 3p": 0.3}}, "structure": {"cell": {"a": 12.469, "b": 6.955, "c": 5.658}, "sites": [["Au", "4a", 0, 0, 0], ["Au", "8e", 0.3632, 0, 0], ["In", "8g", 0.1812, 0.1514, 0.25], ["Si", "4c", 0, 0.689, 0.25]], "relaxed_in": "r²SCAN", "starting_structure": "a calculated one from the Alexandria database"}, "ground_state": {"method": "r²SCAN", "program": "our DFT code", "energy_above_hull_meV_per_atom": 40, "magnetic_order": "none"}, "notes_on_the_results": {"notes": ["Within 1.5 eV of the Fermi level the density of states, per eV and atom and averaged over about 0.1 eV, is highest (0.51) at −1.15 eV. It stays above half of that from −1.63 to −0.08 eV, which reaches beyond those 1.5 eV. Within 1.5 eV of the Fermi level it is lowest (0.23) at +0.05 eV."]}, "run_times": {"this_property": ["Our DFT code, r²SCAN single point with density of states (12 atoms, 252 k-points, 1,452-point k-mesh for the density of states): 42 s on 16 vCPUs (AMD EPYC)."]}}